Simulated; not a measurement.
{"formula": "Ba6RhPd2Ag", "space_group": "R3", "property": "orbital make-up of the electronic states", "method": {"name": "r²SCAN, with Löwdin's projections of the states", "program": "our DFT code", "known_error": "In our tests on 61 crystals, our DFT code and VASP agreed within 0.05 eV on a centre and 1 point on a share nine times in ten, but another choice of orbitals often changes a share by 10 to 60% of itself, and typically moves a centre by 0.1 eV, or by 0.3 for an early metal's d and 0.7 for a metal's p."}, "notes": ["Our DFT code projects the states on free atoms' orbitals, made orthogonal by Löwdin's method, and our own script averages over energy, so counts and shares are approximate.", "The remaining notes are on the crystal's structure and ground state.", "r²SCAN can give a metal moments that are too large, or that the real one lacks, and can choose the wrong order."], "caution": "The crystal's structure or ground state is in some doubt; see the notes after the results.", "values": {"filled_shells": null, "shares_at_the_fermi_level_percent": null}, "structure": {"cell": {"a": 7.964, "c": 21.649}, "sites": [["Ba", "9b", 0.0016, 0.6534, 0], ["Ba", "9b", 0.007, 0.3659, 0.1749], ["Rh", "3a", 0, 0, 0.6019], ["Pd", "3a", 0, 0, 0.2341], ["Pd", "3a", 0, 0, 0.7471], ["Ag", "3a", 0, 0, 0.1003]], "relaxed_in": "r²SCAN", "starting_structure": "a calculated one from the Alexandria database"}, "ground_state": {"method": "r²SCAN", "program": "our DFT code", "energy_above_hull_meV_per_atom": 47, "magnetic_order": "ferromagnetic", "kind_of_order_is_decided_in_this_method": false}, "notes_on_the_results": {"notes": ["A run for this analysis departs from the ground state's: a moment differs by 0.45 μB. So one of the two isn't converged, or they are in different states. For that reason its figures, which follow, don't count as the crystal's values. Filled states per atom, of the shells that this analysis covers, with their centre, and in brackets their mean energies around the 10% and the 90% mark: Ba 5p, 6.0 electrons at −14.08 eV (−14.31 to −13.91); Rh 4d, 9.1 electrons at −1.68 eV (−2.22 to −1.36); Pd 4d, 9.7 electrons at −2.68 eV (−2.90 to −2.30); Ag 4d, 9.9 electrons at −4.99 eV (−5.04 to −4.93). Energies are from the Fermi level, and states are counted down to −12 eV, or −17 for Ba 5p. A shell may have gaps between its marks, and a little weight in a distant band can pull either one far out.", "A run for this analysis departs from the ground state's: a moment differs by 0.45 μB. So one of the two isn't converged, or they are in different states. For that reason its figures, which follow, don't count as the crystal's values. States at the Fermi level, per eV and per atom of each element: Ba 5d 0.475, Rh 4d 0.125, Pd 4d 0.048 and Ag 4d 0.015. So the states there are 63% Ba 5d, 3% Rh 4d, 2% Pd 4d and 31% in other orbitals. The d shell of Ba is wide enough to take in part of its neighbours' states, so its share can be too high. All the states, of both spins, per eV and atom: 0.450 at the Fermi level. Below it they average 0.687 over 0.3 eV and 0.598 over 1.5 eV, and above it 0.593 and 0.967. Within 1.5 eV of the Fermi level, and averaged over about 0.1 eV, that density is highest (1.90) at the lower end of that range. It is lowest (0.32) at −0.80 eV.", "The remaining notes are on the crystal's structure and ground state.", "The magnetic order is undecided, since no order with opposed spins was tried."]}, "run_times": {"this_property": ["Our DFT code, r²SCAN single point with density of states, 4 runs (10 atoms, 10×10×10 k-mesh for the density of states, spin-polarised): from 2.5 min (6×6×6 k-mesh) to 11 min (8×8×8 k-mesh) on 16 vCPUs (AMD EPYC), summing to 26 min.", "Of these, the runs added for the analysis of the shells (methods run: r²SCAN) used 3.7 vCPU-hours.", "Of these, the runs added for the analysis of the Fermi level (methods run: r²SCAN) used 3.3 vCPU-hours.", "A calculation may also rest on runs that weren't added for it."]}}